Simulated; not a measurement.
{"formula": "Sc3ZrSn", "space_group": "P2_1/m", "property": "Bader charges", "method": {"name": "r²SCAN, with Bader's analysis of the density", "program": "our DFT code", "known_error": "In our tests on over 100 crystals, our DFT code's and VASP's mean charges of an element differed by 0.01 e in the median, and by about 0.3 e at most, in perchlorates, where our DFT code's match a calculation with all the electrons."}, "notes": ["Sites are numbered by element in the order of the structure's list, and are given only where an element's atoms differ by 0.05 e or more.", "A Bader charge is not an oxidation state: in a salt it's usually smaller, and in an alloy it also counts how the atoms share the space.", "Our own script averages the atoms' charges, and gives any maximum of the density on a bond between two like atoms of a non-metal or metalloid to those atoms.", "Electrons between the atoms, as in an electride, count as an atom's unless the density has a maximum there.", "The values leave out spin–orbit coupling."], "caution": "The crystal's structure or ground state is in some doubt; see the notes after the results.", "structure": {"cell": {"a": 5.67, "b": 5.084, "c": 8.306, "beta": 106.75}, "sites": [["Sc", "2e", 0.1404, 0.25, 0.0955], ["Sc", "2e", 0.3332, 0.25, 0.4926], ["Sc", "2e", 0.7537, 0.25, 0.2838], ["Zr", "2e", 0.5057, 0.25, 0.887], ["Sn", "2e", 0.9178, 0.25, 0.6913]], "relaxed_in": "r²SCAN", "starting_structure": "a calculated one from the Alexandria database"}, "values": {"mean_charges_e": {"Sc": 1.03, "Zr": -0.86, "Sn": -2.23}, "charges_of_unlike_sites_e": {"Sc1": 1.09, "Sc2": 1.03, "Sc3": 0.97}, "mean_basin_volumes_Å3": {"Sc": 15.3, "Zr": 30.7, "Sn": 38.0}}, "ground_state": {"method": "r²SCAN", "program": "our DFT code", "energy_above_hull_meV_per_atom": 55, "magnetic_order": "antiferromagnetic", "kind_of_order_is_decided_in_this_method": false}, "notes_on_the_results": {"notes": ["The remaining notes are on the crystal's structure and ground state.", "The magnetic order is undecided, since the lowest states are too close to rank with confidence. DFT often gives a metal weak moments that the real one lacks, so this one's may not be real."]}, "run_times": {"this_property": ["Our DFT code, r²SCAN single point with Bader charges (20 atoms, 240 k-points, spin-polarised): 4.0 min on 16 vCPUs (AMD EPYC)."]}}